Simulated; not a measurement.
{"case": "Pt in place of Pd at the interface of Pd(001) on GaAs(001)", "method": "The results below are calculated by density functional theory, and not measured. Each follows the name of its functional. The learned potential PET-MAD relaxed 90 starting structures. From its lowest and displacements of the best, r²SCAN in our DFT code (PAW, 500 eV, Gaussian smearing of 0.1 eV) relaxed 13 to 0.02 eV/Å on a shifted 3×3 k-mesh, and gave the listed sites' values on 5×5. The slab has a dipole correction. Its two ends are held, at the distance that PET-MAD's relaxation or else the clean cell gave, unless r²SCAN's stress across it was over 0.3 GPa and so reset that. HSE06, also in our DFT code, ran on the whole cell at r²SCAN's structures. Its value is its difference from r²SCAN on 2×2, added to r²SCAN's. Taking that on 2×2 with another shift instead moves the energies and shifts that are given by up to 0.04 eV. For 3 of HSE06's sites our DFT code warned that a state with a gap or unpaired electrons might lie lower, which wasn't pursued. Band edges are the bulk crystal's in the same functional, placed in the cell by the potential at its atoms. For the lower density, only each region's lowest site, and any undistorted rival of a distorted one, were relaxed again by r²SCAN in a wider cell, with spin where they had it and values on 3×3. The meshes leave a change of under about 0.03 eV between the densities unresolved. A site has spin only where a moment is given. Nothing has spin–orbit coupling.", "check_against_measurements": "Too few measurements were found to check this method on compounds: r²SCAN missed 5 measured shifts of the barrier, all but one by hydrogen at an unknown density, by 0.06 eV (root mean square), against 0.14 eV for guessing no change. At contacts on Si and Ge the same method failed its checks of both segregation energies and shifts. No measurement tested a segregation or partition energy at a contact on a compound, which site is lowest, the barriers themselves, or any value in HSE06 or at the lower density.", "numerical_checks": "In 24 cases at contacts, r²SCAN single points in VASP came within 0.08 eV of our DFT code's for one segregation energy each and any shift, and a finer k-mesh moved those by up to 0.04 eV. A longer search found no lower site for that energy but for a form of Se in Si that only a dense sheet can take. A slab thinner by a fifth moved four dopants' energies at one contact by up to 0.07 eV from the semiconductor's interior and 0.13 eV from the metal's.", "limits": "This is one ordered interface at 0 K, with one dopant atom in each cell. It has no steps, dislocations, vacancies, clusters or second phases, which can dominate a real sample, and nothing tests whether so much of the dopant would dissolve.", "interface": "Calculated figures here are r²SCAN's, unless another method is named. Pd (fcc, space group Fm-3m, with a = 3.91 Å before straining) is laid with its (001) face on GaAs(001), and its [1 0 0] direction along the semiconductor's [1 1 0]. The semiconductor has r²SCAN's own lattice, and the contact is strained to fit it, by +2.5% both along that direction and across it. This orientation was picked because it fits a small cell, and needn't be the one in which a real film grows. The GaAs ends in a plane of 4 Ga. The next plane has 8 Pd, and the one over it 8 Pd. The bonds from the semiconductor to the contact, up to 1.2 times the sum of the covalent radii, are 16 Ga–Pd of 2.49 to 2.51 Å and 2 As–Pd of 2.73 Å. The slab has 30 Å of the semiconductor under 15 Å of the contact. The contact's far face is held on the strained crystal's sites, and is bare. The clean slab is calculated without spin, though r²SCAN would give the contact moments of up to 0.5 μB an atom, which the real metal lacks. Hydrogen closes 6 of the 8 bonds of the semiconductor's far face, and lone pairs fill the rest. The learned potential PET-MAD searched over where each crystal ends and how the two lie, with single atoms of Pd added or removed, and r²SCAN relaxed 3 of its lowest structures. The lowest that stayed abrupt was taken, with chemical potentials in the middle of their range. Short anneals with that potential then found no lower arrangement of the same atoms. The search may have missed a lower structure, and kept only abrupt ones, so any mixing or further reaction of the two crystals is left out. The structure wasn't compared with a measured one.", "definitions": "The segregation energy is that of the cell with Pt on the lowest site found at the interface, less that with it on the lowest found in one side's interior, both in place of Pd. It is negative where the dopant prefers the interface, which reaches from about 2.9 Å under the boundary to 3.6 Å over it. The boundary is the height at which GaAs, below, meets Pd. The energies in sites count from that lowest site at the interface. Every cell is neutral and has one dopant, so in an interior too the dopants form a sheet. Its carriers can pass to the other side, 1 to 2 nm away, so that reference isn't a bulk crystal's at a set Fermi level. The shift is the doped cell's barrier for electrons less the clean cell's, from the electrostatic potential at the deep atoms of each side, so that it includes any band bending in the first 1 to 2 nm. The barrier for holes changes by as much the other way. A barrier lies between the Fermi level and a band edge of bulk GaAs, and is negative where the Fermi level is in that band. Pt was also tried as an interstitial, with DFT only where the potential put that near the lowest. Sites that replace different atoms are compared at the chemical potentials that the crystals GaAs and Pd set. It wasn't tried in place of As or Ga, where it may lie lower.", "warnings": ["HSE06 had a coarse k-mesh here, on which other contacts' shifts were up to about 0.1 eV off.", "Some of these results are doubtful; see the notes after them."], "dopant_density_in_1e14_per_cm2": 1.56, "segregation_energy_eV": {"from the interior of Pd": {"r2SCAN": 0.02, "HSE06": 0.13}}, "electron_barrier_shift_eV": {"r2SCAN": 0.01, "HSE06": 0.03}, "lowest_site_at_the_interface": {"relaxed_in": "r2SCAN", "place": "the first atomic layer of Pd", "sort": "in place of Pd", "height_over_the_boundary_A": 0.8, "neighbours": "2 Ga at 2.49 Å and 8 Pd at 2.74 to 2.85 Å", "replaces_atom": 86}, "barriers_eV": {"r2SCAN": {"clean": {"for electrons": 0.55, "for holes": 0.41}, "doped": {"for electrons": 0.56, "for holes": 0.4}}, "HSE06": {"clean": {"for electrons": 0.79, "for holes": 0.56}, "doped": {"for electrons": 0.82, "for holes": 0.53}}}, "at_a_lower_density_in_r2SCAN": {"dopant_density_in_1e14_per_cm2": 0.78, "segregation_energy_eV": {"from the interior of Pd": 0.01}, "electron_barrier_shift_eV": 0.01, "neighbours_at_the_interface": "2 Ga at 2.49 Å and 8 Pd at 2.74 to 2.85 Å"}, "sites": [{"relaxed_in": "r2SCAN", "place": "the first atomic layer of Pd", "sort": "in place of Pd", "height_over_the_boundary_A": 0.8, "neighbours": "2 Ga at 2.49 Å and 8 Pd at 2.74 to 2.85 Å", "replaces_atom": 86, "counts_as_the_interface": true, "energy_eV": {"r2SCAN": 0.0, "HSE06": 0.0}, "electron_barrier_shift_eV": {"r2SCAN": 0.01, "HSE06": 0.03}}, {"relaxed_in": "r2SCAN", "place": "the first atomic layer of Pd", "sort": "in place of Pd", "height_over_the_boundary_A": 1.0, "neighbours": "2 Ga at 2.51 Å and 8 Pd at 2.69 to 2.81 Å", "replaces_atom": 103, "counts_as_the_interface": true, "energy_eV": {"r2SCAN": 0.06}, "electron_barrier_shift_eV": {"r2SCAN": 0.04}}, {"relaxed_in": "r2SCAN", "place": "the second atomic layer of Pd", "sort": "in place of Pd", "height_over_the_boundary_A": 2.7, "neighbours": "12 Pd at 2.71 to 2.87 Å", "replaces_atom": 84, "counts_as_the_interface": true, "energy_eV": {"r2SCAN": 0.08}, "electron_barrier_shift_eV": {"r2SCAN": 0.0}}, {"relaxed_in": "r2SCAN", "place": "the second atomic layer of Pd", "sort": "in place of Pd", "height_over_the_boundary_A": 2.7, "neighbours": "12 Pd at 2.72 to 2.87 Å", "replaces_atom": 87, "counts_as_the_interface": true, "energy_eV": {"r2SCAN": 0.0, "HSE06": -0.06}, "electron_barrier_shift_eV": {"r2SCAN": 0.0, "HSE06": -0.01}}, {"relaxed_in": "r2SCAN", "place": "the interior of Pd", "sort": "in place of Pd", "height_over_the_boundary_A": 8.3, "neighbours": "12 Pd at 2.72 to 2.83 Å", "replaces_atom": 144, "counts_as_the_interface": false, "energy_eV": {"r2SCAN": -0.02, "HSE06": -0.13}}], "change_in_an_electrons_potential_energy": {"about": "In r²SCAN, with the dopant on that lowest site: the median over the other atoms in slices of 4 Å, against the deep atoms of GaAs.", "height_over_the_boundary_A": [-30, -26, -22, -18, -14, -10, -6, -2, 2, 6, 9, 14], "eV": [0.0, 0.0, 0.0, 0.0, 0.0, 0.0, 0.0, 0.0, -0.04, -0.01, -0.01, -0.01]}, "structures": {"about": "Cartesian positions in Å, both relaxed in r²SCAN. The doped one has the lowest site at the interface, and began from PET-MAD's relaxed structure. Atoms count from 1.", "cell": [[8.0141, 0.0, 0.0], [0.0, 8.0141, 0.0], [0.0, 0.0, 60.3954]], "boundary_z": 38.11, "held_atoms": [1, 2, 8, 9, 15, 16, 22, 23, 29, 30, 31, 32, 33, 34, 123, 124, 129, 130, 135, 136, 141, 142, 147, 148, 153, 154, 159, 160, 165, 166], "clean": ["As 1.993 0.056 7.398", "Ga 4.170 4.029 9.005", "As 3.997 6.028 10.418", "Ga 6.000 1.987 11.835", "As 6.000 4.011 13.237", "Ga 8.012 0.005 14.670", "As 8.003 2.008 16.088", "As 1.992 3.876 7.787", "Ga 3.823 0.022 9.005", "As 3.997 2.021 10.418", "Ga 6.000 6.035 11.837", "As 6.000 0.005 13.268", "Ga 7.995 4.012 14.670", "As 8.003 6.015 16.088", "As 6.001 7.883 7.787", "Ga 7.829 4.029 9.005", "As 8.004 6.028 10.418", "Ga 1.993 2.028 11.837", "As 1.993 4.012 13.269", "Ga 3.988 0.005 14.670", "As 3.997 2.009 16.088", "As 6.000 4.062 7.398", "Ga 0.164 0.022 9.005", "As 8.004 2.021 10.418", "Ga 1.993 5.994 11.836", "As 1.993 0.004 13.238", "Ga 4.006 4.012 14.670", "As 3.997 6.016 16.088", "H 1.991 6.561 7.277", "H 1.995 4.652 6.500", "H 1.991 2.508 7.155", "H 6.002 6.514 7.157", "H 6.001 0.644 6.500", "H 6.000 2.554 7.277", "Ga 1.993 6.013 17.504", "As 1.993 0.005 18.920", "Ga 3.997 4.012 20.340", "As 3.995 6.015 21.758", "Ga 6.001 2.008 23.172", "As 6.001 4.011 24.589", "Ga 8.000 0.004 26.012", "As 7.997 2.008 27.430", "Ga 1.994 6.014 28.832", "As 1.994 0.004 30.244", "Ga 3.975 4.011 31.685", "Ga 1.993 2.011 17.505", "As 1.993 4.012 18.924", "Ga 3.995 0.005 20.340", "As 3.995 2.008 21.758", "Ga 6.001 6.015 23.173", "As 6.001 0.004 24.589", "Ga 7.999 4.011 26.012", "As 7.997 6.015 27.430", "Ga 1.994 2.008 28.832", "As 1.994 4.011 30.244", "Ga 3.975 0.004 31.685", "Ga 6.000 6.018 17.506", "As 6.000 0.005 18.926", "Ga 8.004 4.012 20.340", "As 8.006 6.015 21.758", "Ga 1.994 2.008 23.179", "As 1.994 4.011 24.599", "Ga 4.002 0.004 26.012", "As 4.005 2.008 27.430", "Ga 6.001 6.015 28.863", "As 6.001 0.004 30.288", "Ga 0.013 4.011 31.685", "Ga 6.000 2.006 17.506", "As 6.000 4.012 18.922", "Ga 8.006 0.005 20.340", "As 8.006 2.008 21.758", "Ga 1.994 6.015 23.179", "As 1.994 0.004 24.598", "Ga 4.002 4.011 26.012", "As 4.005 6.015 27.430", "Ga 6.001 2.008 28.863", "As 6.001 4.011 30.288", "Ga 0.013 0.004 31.685", "As 3.958 6.014 33.103", "Ga 6.001 2.007 34.446", "As 6.001 4.011 35.834", "Ga 7.901 0.003 37.393", "Pd 1.994 4.010 38.749", "Pd 0.041 4.011 40.828", "Pd 6.001 4.011 42.706", "Pd 7.985 2.007 38.900", "Pd 6.001 2.007 40.862", "Pd 3.982 2.007 42.709", "As 3.958 2.007 33.103", "Ga 6.001 6.014 34.446", "As 6.001 0.004 35.834", "Ga 7.901 4.011 37.393", "Pd 1.994 0.004 38.749", "Pd 0.041 0.004 40.828", "Pd 6.001 0.004 42.706", "Pd 7.985 6.014 38.901", "Pd 6.001 6.014 40.862", "Pd 3.982 6.014 42.709", "As 0.030 6.014 33.103", "Ga 1.994 2.007 34.602", "As 1.994 4.011 36.028", "Ga 4.101 0.003 37.393", "Pd 6.001 4.011 38.994", "Pd 3.948 4.011 40.828", "Pd 1.994 4.011 42.726", "Pd 4.018 2.007 38.900", "Pd 1.994 2.007 40.792", "Pd 0.006 2.007 42.709", "As 0.030 2.007 33.103", "Ga 1.994 6.014 34.602", "As 1.994 0.004 36.028", "Ga 4.101 4.011 37.393", "Pd 6.001 0.004 38.994", "Pd 3.948 0.004 40.828", "Pd 1.994 0.004 42.726", "Pd 4.018 6.014 38.901", "Pd 1.994 6.014 40.792", "Pd 0.006 6.014 42.709", "Pd 8.005 4.010 44.576", "Pd 6.001 4.010 46.434", "Pd 4.000 4.010 48.311", "Pd 1.995 4.010 50.174", "Pd 8.005 4.010 52.024", "Pd 6.000 4.010 53.895", "Pd 6.001 2.007 44.566", "Pd 4.003 2.007 46.442", "Pd 1.994 2.007 48.308", "Pd 8.005 2.006 50.171", "Pd 6.001 2.006 52.024", "Pd 3.997 2.006 53.895", "Pd 8.005 0.003 44.576", "Pd 6.001 0.003 46.434", "Pd 4.000 0.003 48.311", "Pd 1.995 0.003 50.174", "Pd 8.005 0.003 52.024", "Pd 6.000 0.003 53.895", "Pd 6.001 6.014 44.566", "Pd 4.003 6.014 46.442", "Pd 1.994 6.014 48.308", "Pd 8.005 6.014 50.171", "Pd 6.001 6.013 52.024", "Pd 3.997 6.013 53.895", "Pd 3.998 4.010 44.576", "Pd 1.994 4.010 46.443", "Pd 8.003 4.010 48.311", "Pd 6.002 4.010 50.176", "Pd 3.998 4.010 52.024", "Pd 1.993 4.010 53.895", "Pd 1.994 2.007 44.590", "Pd 8.000 2.007 46.442", "Pd 6.002 2.007 48.309", "Pd 3.998 2.006 50.171", "Pd 1.994 2.006 52.024", "Pd 8.004 2.006 53.895", "Pd 3.998 0.003 44.576", "Pd 1.994 0.003 46.443", "Pd 8.003 0.003 48.311", "Pd 6.002 0.003 50.176", "Pd 3.998 0.003 52.024", "Pd 1.993 0.003 53.895", "Pd 1.994 6.014 44.590", "Pd 8.000 6.014 46.442", "Pd 6.002 6.014 48.309", "Pd 3.998 6.014 50.171", "Pd 1.994 6.013 52.024", "Pd 8.004 6.013 53.895"], "doped": ["As 1.993 0.056 7.374", "Ga 4.170 4.029 8.980", "As 3.997 6.027 10.393", "Ga 6.001 1.986 11.811", "As 6.001 4.010 13.214", "Ga 8.013 0.004 14.647", "As 8.004 2.007 16.065", "As 1.992 3.876 7.762", "Ga 3.823 0.022 8.980", "As 3.997 2.020 10.393", "Ga 6.000 6.034 11.813", "As 6.001 0.004 13.245", "Ga 7.995 4.011 14.647", "As 8.004 6.014 16.065", "As 6.001 7.883 7.762", "Ga 7.829 4.029 8.980", "As 8.004 6.027 10.393", "Ga 1.994 2.027 11.813", "As 1.994 4.011 13.245", "Ga 3.988 0.004 14.647", "As 3.998 2.007 16.065", "As 6.000 4.062 7.373", "Ga 0.164 0.022 8.981", "As 8.004 2.021 10.394", "Ga 1.993 5.993 11.811", "As 1.994 0.003 13.214", "Ga 4.006 4.011 14.647", "As 3.998 6.015 16.065", "H 1.991 6.561 7.253", "H 1.995 4.652 6.475", "H 1.991 2.508 7.130", "H 6.002 6.514 7.132", "H 6.001 0.644 6.475", "H 6.000 2.554 7.253", "Ga 1.994 6.012 17.482", "As 1.994 0.003 18.898", "Ga 3.998 4.010 20.319", "As 3.996 6.014 21.737", "Ga 6.001 2.006 23.152", "As 6.002 4.010 24.569", "Ga 8.001 0.003 25.992", "As 7.998 2.006 27.410", "Ga 1.994 6.013 28.813", "As 1.994 0.003 30.225", "Ga 3.977 4.011 31.665", "Ga 1.994 2.010 17.482", "As 1.994 4.011 18.902", "Ga 3.996 0.003 20.319", "As 3.996 2.007 21.737", "Ga 6.002 6.014 23.152", "As 6.002 0.003 24.569", "Ga 8.000 4.010 25.992", "As 7.997 6.013 27.410", "Ga 1.995 2.006 28.813", "As 1.994 4.009 30.226", "Ga 3.976 0.000 31.665", "Ga 6.001 6.017 17.484", "As 6.001 0.004 18.904", "Ga 8.005 4.010 20.319", "As 8.007 6.014 21.737", "Ga 1.995 2.007 23.159", "As 1.995 4.010 24.579", "Ga 4.003 0.002 25.992", "As 4.006 2.006 27.410", "Ga 6.003 6.013 28.845", "As 6.002 0.003 30.269", "Ga 0.013 4.006 31.668", "Ga 6.001 2.005 17.483", "As 6.001 4.010 18.900", "Ga 8.007 0.003 20.319", "As 8.007 2.007 21.737", "Ga 1.994 6.013 23.159", "As 1.995 0.003 24.578", "Ga 4.003 4.010 25.992", "As 4.006 6.013 27.411", "Ga 6.002 2.006 28.843", "As 6.003 4.009 30.268", "Ga 0.014 0.004 31.668", "As 3.963 6.012 33.087", "Ga 5.996 2.005 34.433", "As 6.000 4.011 35.820", "Ga 7.908 0.078 37.370", "Pd 1.996 3.999 38.747", "Pd 0.038 4.029 40.823", "Pd 6.001 4.011 42.701", "Pt 7.982 2.004 38.949", "Pd 5.992 2.004 40.858", "Pd 3.985 2.004 42.701", "As 3.960 2.005 33.081", "Ga 6.007 6.013 34.431", "As 6.001 -0.001 35.820", "Ga 7.907 3.929 37.369", "Pd 1.996 0.009 38.748", "Pd 0.038 -0.021 40.823", "Pd 6.001 -0.003 42.701", "Pd 7.985 6.011 38.844", "Pd 6.007 6.011 40.848", "Pd 3.982 6.011 42.703", "As 0.030 6.012 33.082", "Ga 2.000 2.005 34.583", "As 1.996 4.012 36.006", "Ga 4.097 -0.004 37.378", "Pd 6.001 4.007 38.980", "Pd 3.950 4.013 40.822", "Pd 1.996 4.010 42.719", "Pd 4.019 2.004 38.886", "Pd 2.001 2.005 40.793", "Pd 0.004 2.004 42.701", "As 0.028 2.005 33.091", "Ga 1.995 6.012 34.578", "As 1.996 -0.002 36.005", "Ga 4.097 4.013 37.378", "Pd 6.001 0.002 38.978", "Pd 3.951 -0.005 40.821", "Pd 1.996 -0.001 42.719", "Pd 4.014 6.011 38.893", "Pd 1.990 6.011 40.778", "Pd 0.007 6.011 42.713", "Pd 8.006 4.007 44.573", "Pd 6.001 4.007 46.432", "Pd 4.000 4.009 48.309", "Pd 1.995 4.009 50.173", "Pd 8.005 4.010 52.024", "Pd 6.000 4.010 53.895", "Pd 6.001 2.005 44.560", "Pd 4.003 2.005 46.439", "Pd 1.994 2.005 48.307", "Pd 8.005 2.006 50.172", "Pd 6.001 2.006 52.024", "Pd 3.997 2.006 53.895", "Pd 8.006 0.002 44.573", "Pd 6.001 0.003 46.432", "Pd 4.000 0.001 48.309", "Pd 1.995 0.002 50.173", "Pd 8.005 0.003 52.024", "Pd 6.000 0.003 53.895", "Pd 6.001 6.012 44.564", "Pd 4.002 6.012 46.440", "Pd 1.994 6.012 48.307", "Pd 8.005 6.013 50.171", "Pd 6.001 6.013 52.024", "Pd 3.997 6.013 53.895", "Pd 3.998 4.009 44.572", "Pd 1.994 4.007 46.441", "Pd 8.003 4.008 48.310", "Pd 6.001 4.009 50.176", "Pd 3.998 4.010 52.024", "Pd 1.993 4.010 53.895", "Pd 1.995 2.005 44.582", "Pd 8.000 2.005 46.439", "Pd 6.001 2.005 48.309", "Pd 3.998 2.006 50.171", "Pd 1.994 2.006 52.024", "Pd 8.004 2.006 53.895", "Pd 3.998 0.000 44.572", "Pd 1.994 0.003 46.441", "Pd 8.003 0.002 48.310", "Pd 6.001 0.002 50.176", "Pd 3.998 0.003 52.024", "Pd 1.993 0.003 53.895", "Pd 1.996 6.012 44.588", "Pd 8.001 6.012 46.440", "Pd 6.001 6.012 48.307", "Pd 3.998 6.013 50.171", "Pd 1.994 6.013 52.024", "Pd 8.004 6.013 53.895"]}, "notes_on_the_results": {"warnings": ["HSE06 puts another of the sites 0.06 eV under r²SCAN's lowest, which the main values keep."]}, "run_times": ["r²SCAN relaxation in our DFT code, 14 runs (166 to 167 atoms): 498 to 1,585 s each on 16 vCPUs (AMD EPYC).", "search of the dopant's sites with the learned potential PET-MAD (166 atoms): 474 s on 16 vCPUs (AMD EPYC).", "r²SCAN single point in our DFT code, 9 runs (1 to 166 atoms): 10 to 200 s each on 16 vCPUs (AMD EPYC).", "r²SCAN single point in our DFT code, 8 runs (166 to 332 atoms): 336 to 754 s each on 32 vCPUs (AMD EPYC).", "HSE06 single point in our DFT code, 8 runs (166 atoms): 505 to 647 s each on 32 vCPUs (AMD EPYC, Intel Xeon).", "r²SCAN relaxation in our DFT code, 3 runs (332 atoms): 547 to 1,012 s each on 32 vCPUs (AMD EPYC).", "run in our DFT code that needed a larger machine (332 atoms): 347 s on 32 vCPUs (AMD EPYC).", "run in our DFT code that needed a larger machine (332 atoms): 248 s on 60 vCPUs (AMD EPYC).", "r²SCAN single point in our DFT code (332 atoms): 554 s on 60 vCPUs (AMD EPYC).", "r²SCAN band edges of a bulk crystal in our DFT code, 2 runs (2 atoms): 5 to 7 s each on 16 vCPUs (AMD EPYC).", "HSE06 band edges of a bulk crystal in our DFT code (2 atoms): 8 s on 16 vCPUs (AMD EPYC)."]}